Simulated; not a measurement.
{"formula": "Ba2ZnFe2F14", "space_group": "Pc", "property": "refractive index and optical absorption", "method": {"name": "r²SCAN+U by independent particles, moved to HSE06's gap, without excitons, local fields, phonons or spin–orbit coupling", "program": "dft", "known_error": "We have no test on magnets, and in our tests on 54 other crystals with direct gaps over 1.2 eV, it missed the refractive index measured below the gap by 3% on average."}, "notes": ["Those differ slightly, which adds to the error of any difference between the runs, and can by itself fail a check.", "HSE06 can hold up moments and open a false gap in a compound that is really a metal, as many with one d electron or a mixed valence are.", "The onsets share the error of HSE06's gap. In our tests on 44 magnetic insulators of 3d metals, HSE06 missed the measured gap, mostly an edge of absorption, by 0.7 eV on average, and was usually too wide.", "The remaining notes are on the crystal's structure and ground state.", "In our tests on five chlorides and bromides, the gap in r²SCAN with a U was up to 1.5 eV too narrow. We have tested no fluoride, whose gap may be several eV too narrow.", "r²SCAN+U can choose the wrong magnetic order, or give one to a crystal that really has none."], "caution": "Some of these results are doubtful; see the notes after them.", "structure": {"cell": {"a": 5.643, "b": 9.884, "c": 9.358, "beta": 94.07}, "sites": [["Ba", "2a", 0, 0.0416, 0], ["Ba", "2a", 0.5025, 0.4599, 0.0025], ["Zn", "2a", 0.0514, 0.3568, 0.6964], ["Fe", "2a", 0.5428, 0.1292, 0.6955], ["Fe", "2a", 0.9343, 0.346, 0.3087], ["F", "2a", 0.0248, 0.4339, 0.5004], ["F", "2a", 0.087, 0.1877, 0.3654], ["F", "2a", 0.1391, 0.2911, 0.8898], ["F", "2a", 0.2124, 0.4632, 0.2521], ["F", "2a", 0.2541, 0.0552, 0.7454], ["F", "2a", 0.3178, 0.2253, 0.0786], ["F", "2a", 0.3833, 0.2917, 0.6436], ["F", "2a", 0.4931, 0.0613, 0.5227], ["F", "2a", 0.6179, 0.1975, 0.8672], ["F", "2a", 0.6372, 0.3175, 0.378], ["F", "2a", 0.7253, 0.0185, 0.246], ["F", "2a", 0.7734, 0.4658, 0.7543], ["F", "2a", 0.8395, 0.2919, 0.1196], ["F", "2a", 0.8486, 0.2034, 0.6361]], "relaxed_in": "r²SCAN+U (U = 2.5 eV on Fe)", "starting_structure": "a calculated one from the Materials Project"}, "values": {"refractive_index_at_long_wavelengths": 1.8, "electronic_permittivity": 3.27, "refractive_index_at_589_nm": 1.6, "refractive_index_at_589_nm_by_polarisation": {"at 18° from c": 1.76, "along b": 1.52, "at 14° from a": 1.53}, "birefringence_at_long_wavelengths": 0.396, "birefringence_at_589_nm": 0.234, "abbe_number": null, "onset_of_direct_absorption_at_1_per_μm_eV": 1.8, "onset_above_band_gap_eV": 0.01, "onset_of_direct_absorption_at_10_per_μm_eV": 1.94, "direct_absorption_at_589_nm_per_μm": 12, "efficiency_of_an_ideal_solar_cell_0.5_μm_thick_by_direct_absorption_percent": 26.4}, "ground_state": {"method": "r²SCAN+U", "program": "dft", "energy_above_hull_meV_per_atom": 57, "magnetic_order": "ferrimagnetic", "kind_of_order_is_decided_in_this_method": false}, "notes_on_the_results": {"notes": ["Every transition is moved up by 1.24 eV, which makes the least direct gap 1.79 eV, as in HSE06. That is also its band gap.", "The transition across r²SCAN+U's least direct gap, at Γ, is forbidden or nearly so: its Kane energy 2|p|²/m is under 0.01 eV. No transition at that point up to 3.0 eV higher has a mean Kane energy of 1 eV.", "The polarisations' onsets lie close together: their spread, from where one reaches 1 per μm to where all do, is 0.03 eV.", "Up to 9 eV, the mean ε₂, smoothed by 0.1 eV, has 6 peaks, of which the lowest in energy and the most prominent are 2.8 at 2.0 eV, 3.2 at 2.9 eV, 1.9 at 5.8 eV and 1.5 at 8.7 eV.", "Light of 589 nm lies above the direct gap, so the index there is the real part of a complex one, which we haven't tested and which can change fast with the wavelength. The mean index doesn't rise from 656 nm to 486, where it is 2.29 and 1.83, so it has no Abbe number.", "The mean indices, the absorption, its onsets and the efficiency are from n and k averaged over the three principal polarisations, whose permittivities are the eigenvalues of the complex tensor. The electronic permittivity is the mean of those eigenvalues in the static limit, and so needn't be the mean index squared. At 589 nm the three polarisations have indices of 1.52, 1.53 and 1.76, and coefficients 4πk/λ of 3.4, 1.1 and 32 per μm. Where the polarisations differ much, a real film or powder can be far from their mean, depending on its grains' size and orientation.", "Sunlight (AM1.5G) offers 20.0 mA/cm² above the band gap of 1.79 eV, of which a film 500 nm thick on a mirror, with no reflection at its front, absorbs 19.2. With only the radiative loss of a perfect absorber with that gap, a film's efficiency would be 26.4%. That is as uncertain as the absorption near the edge.", "The shift exceeds the gap that it corrects, so the strength of the absorption near the edge is uncertain. Where that absorption is strong, the index is uncertain too, even at long wavelengths. In a magnet one shift for all transitions is crude, and those within an ion's own shell, which colour many such crystals, are missing.", "The remaining notes are on the crystal's structure and ground state.", "The magnetic order is undecided, since the lowest states are too close to rank with confidence."]}, "run_times": {"this_property": ["HSE06 single point with band energies (38 atoms, 16 k-points, bands at 4 k-points, spin-polarised): 85 s on 32 vCPUs (Intel Xeon).", "PBEsol+U single point (38 atoms, 6 k-points, spin-polarised): 66 s on 4 vCPUs (Intel Xeon).", "PBEsol+U single point (38 atoms, 6 k-points, spin-polarised): 26 s on 16 vCPUs (Intel Xeon).", "PBEsol+U search for the lowest filling of the orbitals (38 atoms, 6 k-points, spin-polarised, light settings): 72 s on 4 vCPUs (Intel Xeon).", "HSE06 single point with band energies (38 atoms, 16 k-points, bands at 4 k-points, spin-polarised): 8.7 min on 32 vCPUs (Intel Xeon).", "r²SCAN+U single point with independent-particle optics, 2 runs (38 atoms, 84 k-points, spin-polarised): 4.6 min (1 k-point for the optics, 89 empty bands) and 63 min (152 empty bands, k·p interpolation between the k-points) on 16 vCPUs (Intel Xeon).", "Together these used 24 vCPU-hours."]}}